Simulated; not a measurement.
{"material": "amorphous Sn₆₀Al₄₀ oxide", "nominal_atomic_percent": {"Al": 14.29, "O": 64.29, "Sn": 21.43}, "how_its_cells_were_made": "The learned potential PET-MAD-S 1.6 cooled 6 melts of about 98 atoms (starting temperature 3200 to 3700 K) at 70 to 81 K/ps, with its pressure corrected to DFT's, to 45% of their starting temperature, and then to 300 K in a few ps. VASP, in r²SCAN+rVV10 without spin, then relaxed each glass's atoms and volume at 0 K. Springs kept the hot anions from pairing. So fast a quench leaves more disorder than a real glass has, and the composition may really crystallise or unmix.", "cell": "Number 6 of 6. One cell's values scatter about the glass's.", "atoms_in_the_cell": {"Al": 14, "O": 63, "Sn": 21}, "structure": {"method": "A learned potential's quench, last relaxed in r²SCAN+rVV10 by our DFT code.", "cubic_cell_side_angstrom": 10.46, "positions_angstrom": {"Al": [[5.02, 3.13, 8.08], [7.86, 2.9, 2.59], [3.32, 7.12, 0.77], [9.94, 9.38, 4.33], [7.99, 10.18, 2.4], [5.82, 0.78, 4.04], [5.55, 8.54, 6.11], [10.29, 6.86, 2.58], [0.81, 0.01, 6.48], [5.33, 5.28, 6.11], [0.38, 7.09, 10.25], [6.38, 1.86, 0.31], [5.13, 8.44, 2.76], [4.07, 0.18, 7.19]], "O": [[5.4, 9.47, 7.72], [8.37, 8.77, 3.66], [5.47, 7.85, 4.42], [0.35, 8.53, 2.91], [5.65, 4.91, 8.05], [7.33, 7.95, 6.13], [3.43, 7.82, 9.4], [8.61, 1.34, 9.17], [0.94, 5.49, 2.18], [1.71, 1.12, 3.04], [0.02, 1.5, 5.9], [1.68, 7.83, 0.82], [6.48, 5.56, 0.11], [3.9, 5.54, 0.06], [6.87, 5.33, 5.24], [7.56, 1.48, 1.56], [7.88, 1.48, 6.63], [2.82, 5.85, 7.79], [8.36, 9.33, 0.8], [4.96, 6.95, 6.86], [9.29, 6.24, 3.92], [3.38, 8.82, 6.11], [9.41, 0.46, 3.44], [3.3, 9.14, 3.13], [5.19, 10.34, 5.44], [5.19, 1.45, 7.68], [2.61, 0.8, 6.38], [0.58, 3.88, 6.91], [8.38, 3.88, 7.45], [1.45, 6.47, 4.8], [6.85, 4.3, 2.5], [1.16, 9.87, 4.83], [1.9, 2.85, 0.8], [9.09, 3.54, 4.83], [4.46, 8.48, 1.11], [3.13, 0.42, 0.83], [6.06, 0.32, 10.01], [4.21, 1.37, 3.68], [6.08, 7.94, 9.63], [8.12, 9.39, 8.42], [7.0, 2.09, 4.04], [3.81, 5.45, 5.15], [10.06, 6.36, 6.82], [10.35, 8.26, 9.06], [3.26, 3.04, 8.67], [6.2, 10.02, 2.82], [8.25, 6.56, 8.98], [6.61, 7.26, 2.24], [3.82, 6.43, 2.42], [5.39, 3.46, 6.24], [9.5, 6.84, 0.98], [0.6, 0.17, 0.43], [3.74, 3.89, 2.77], [0.55, 2.82, 9.23], [0.88, 5.42, 9.89], [0.51, 0.46, 8.22], [4.98, 2.68, 1.0], [3.22, 0.04, 8.79], [9.68, 3.01, 2.36], [9.88, 9.21, 6.21], [8.84, 4.0, 0.14], [6.44, 2.93, 9.33], [1.21, 3.83, 4.29]], "Sn": [[9.55, 10.06, 9.69], [3.05, 10.41, 4.62], [4.83, 6.48, 8.92], [0.08, 2.1, 3.97], [5.19, 4.78, 1.56], [1.75, 4.34, 8.42], [6.92, 0.51, 8.11], [3.33, 2.08, 2.04], [1.95, 1.32, 9.68], [10.33, 5.08, 5.37], [9.7, 2.29, 7.62], [7.4, 7.07, 4.21], [8.93, 7.84, 7.4], [2.89, 6.95, 6.15], [4.62, 9.43, 9.83], [2.54, 5.24, 3.53], [1.71, 9.64, 1.89], [7.31, 3.24, 5.7], [7.64, 4.61, 9.18], [7.56, 7.37, 0.42], [0.19, 3.99, 0.85]]}}, "density": {"method": "The volume that VASP's r²SCAN+rVV10 gave after the learned potential's quench.", "known_error": "It was 4% from the measured density (root mean square) in 45 oxide glasses and dense films.", "g_per_cm3": 5.63}, "thermal_conductivity": {"method": "Calculated by the harmonic theory of Allen and Feldman, in r²SCAN+rVV10 without spin, by our plane-wave PAW DFT code. That relaxed the cell's atoms again at its volume, to 0.003 eV/Å, and found its force constants by perturbation theory, at 500 eV and Γ. They were interpolated to 4×4×4 wavevectors, with the long-ranged forces of the Born charges. A mode's diffusivity sums its couplings to the others by the heat flux, and we gave that sum's delta function a Gaussian's standard deviation of 1.3 meV, which is four spacings of the lower half of the modes. The modes have Bose–Einstein statistics, and the structure is frozen at every temperature. Anharmonicity, the long free paths of sound waves, any electrons' heat and a film's interfaces are left out.", "known_error": "It usually reads low, and it failed its check on films. For about 55 bulk oxide glasses at room temperature, it gave a median 0.8 of the measured value, and 0.65 to 1.1 for eight in ten. About a quarter of those were measured as diffusivities, which we multiplied by our own heat capacities. For 19 oxide and nitride films the median was 0.8 too, but that range was 0.5 to 1.6, and it predicted the changes between one laboratory's films no better than assuming none. In–Zn and In–Ga–Zn oxides read 0.45 to 0.75, and no oxide of Hf or Zr could be checked. Other temperatures are nearly unchecked, and the cold values can be much lower still, as Si₃N₄'s was at 100 K.", "at_300_k_w_per_m_k": 0.928, "along_x_y_and_z_at_300_k_w_per_m_k": [0.899, 0.923, 0.963], "by_temperature_w_per_m_k": {"100 K": 0.426, "150 K": 0.613, "200 K": 0.753, "250 K": 0.855, "300 K": 0.928, "400 K": 1.02, "500 K": 1.07, "600 K": 1.11}}, "dielectric_response": {"method": "Perturbation theory in r²SCAN+rVV10 by our DFT code, on a shifted 2×2×2 mesh, with the ions' part from the harmonic modes at Γ. One soft mode can dominate that part in a cell.", "known_error": "These weren't themselves checked against measurements. In 356 oxide cells both constants were a median 2% above those of a method in VASP, whose static constant erred by about 25% against measured oxides. That one was 1.6 to 1.8 times too high for five of nine films with much La or Zr, and only 0.4 to 0.6 of the four highest measured constants, those of Nb₂O₅, SrTa₂O₆, LaLuO₃ and a bismuth borate.", "electronic_dielectric_constant": 3.78, "static_dielectric_constant": 12.4, "mean_born_charges_e": {"Al": 2.95, "O": -2.02, "Sn": 4.09}}, "run_times": ["r²SCAN+rVV10 relaxation, perturbation theory with a field and Allen–Feldman sums in our DFT code (98 atoms): 435 s on 16 vCPUs (AMD EPYC)."]}